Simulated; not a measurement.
{"formula": "TaMnCoIr", "space_group": "Pmmm", "property": "relaxed structure and formation energy", "method": {"name": "r²SCAN", "program": "dft", "known_error": "On magnetic metals in our tests, it missed measured formation enthalpies by 0.08 eV per atom and volumes by 2% on average. Its competing phases and elements may have used any of our builds. Put on one zero, their energies agreed within 0.13 meV per atom in nine of ten, but about one magnetic run in fifty ended in another state."}, "notes": ["A learned potential took the relaxation's first steps, and DFT finished it. No distortion of lower symmetry was looked for, except any that an order of spins or orbitals brings, so the crystal may be unstable against one.", "The values with spin–orbit coupling rest on a further run, with no atom moved and the spins started along c. All the others leave it out.", "The hull is built from a list of measured and predicted phases of these elements, in the same method. Most of those were relaxed by a learned potential and then loosely by DFT, which in a few left the potential's cell as it was.", "In our tests the cohesive energies of 22 transition metals missed by 0.4 eV per atom on average, and a compound carries its elements' errors in proportion.", "The states at the Fermi level are averaged over about 0.1 eV.", "Our list of phases has no other structure of this formula, so none was compared.", "r²SCAN puts the magnetic metals Cr, Fe and Co too low in energy beside many of their compounds, so one that has been made can seem unstable, most of all where that element is among its competing phases. In our tests, the formation energies of CoSb, Co₂P, Zr₂Co, HfCo₂, FeGe, FeSi and Cr₃Si lay about 0.1 to 0.2 eV per atom above measured ones, but those of Pt's alloys with Cr or Fe (CrPt₃, FePt, FePt₃ and Fe₃Pt) lay about as far below.", "r²SCAN can give a metal moments that are too large, or that the real one lacks, and can choose the wrong order."], "caution": "Some of these results are doubtful; see the notes after them.", "structure": {"cell": {"a": 3.093, "b": 4.349, "c": 4.305}, "sites": [["Ta", "1a", 0, 0, 0], ["Mn", "1g", 0, 0.5, 0.5], ["Co", "1f", 0.5, 0.5, 0], ["Ir", "1d", 0.5, 0, 0.5]], "relaxed_in": "r²SCAN", "before_relaxation": {"source": "a calculated one from the Alexandria database", "space_group": "Pmmm", "cell": {"a": 3.765, "b": 3.772, "c": 3.835}, "sites": [["Ta", "1a", 0, 0, 0], ["Mn", "1g", 0, 0.5, 0.5], ["Co", "1f", 0.5, 0.5, 0], ["Ir", "1d", 0.5, 0, 0.5]]}}, "values": {"formation_energy_eV_per_atom": -0.38, "energy_above_hull_meV_per_atom": 63, "cohesive_energy_eV_per_atom": 6.14, "band_gap_eV": 0.0, "states_at_fermi_level_per_eV_per_atom": 0.44, "unenhanced_sommerfeld_coefficient_mJ_per_K2_per_mol_of_atoms": 1.03, "density_g_per_cm3": 13.97, "volume_Å3_per_atom": 14.48, "magnetic_order": "ferromagnetic", "kind_of_order_is_decided_in_this_method": true, "net_moment_μB_per_formula_unit": 5.74, "formation_energy_with_spin_orbit_eV_per_atom": -0.385, "band_gap_with_spin_orbit_eV": 0.0, "states_at_fermi_level_with_spin_orbit_per_eV_per_atom": 0.44, "dimensions_of_bonding": 3, "is_polar": false, "nearest_neighbours_Å": {"Mn–Co": 2.65, "Ta–Ir": 2.65}, "neighbours": {"Ta": "4 Ir at 2.65 Å, 4 Co at 2.67 Å, 4 Mn at 3.06 Å and 2 Ta at 3.09 Å", "Mn": "4 Co at 2.65 Å, 4 Ir at 2.67 Å, 4 Ta at 3.06 Å and 2 Mn at 3.09 Å", "Co": "4 Mn at 2.65 Å, 4 Ta at 2.67 Å, 4 Ir at 3.06 Å and 2 Co at 3.09 Å", "Ir": "4 Ta at 2.65 Å, 4 Mn at 2.67 Å, 4 Co at 3.06 Å and 2 Ir at 3.09 Å"}, "lowest_mixture_of_other_formulas": [{"formula": "TaMnCo2", "space_group": "Fm-3m", "share_of_atoms": 0.5, "formation_energy_eV_per_atom": -0.286, "structure_is_from": "our own calculations"}, {"formula": "TaMnIr2", "space_group": "P4/mmm", "share_of_atoms": 0.5, "formation_energy_eV_per_atom": -0.601, "structure_is_from": "Alexandria"}], "energy_above_that_mixture_meV_per_atom": 63}, "notes_on_the_results": {"notes": ["The crystal's relaxation moved far from the starting structure.", "The formation energy is relative to bcc Ta, antiferromagnetic δ-Mn (lower in r²SCAN than its usual form), ferromagnetic fcc Co (lower in r²SCAN than its usual form) and fcc Ir."]}, "run_times": {"relaxation_and_ground_state": ["The learned potential PET-OMat, first guess at the structure, which DFT may not use (4 atoms): 8 s on 4 vCPUs (AMD EPYC).", "r²SCAN single point, 5 runs (4 atoms, spin-polarised): from 12 s (144 k-points) to 45 s (864 k-points, light settings) on 4 vCPUs, summing to 3.0 min.", "r²SCAN relaxation, 7 runs (spin-polarised): from 10 s (4 atoms, 648 k-points, 4 steps) to 37 s (8 atoms, 7×7×7 k-mesh, 12 steps) on 16 vCPUs (AMD EPYC), summing to 2.5 min.", "r²SCAN single point, 18 runs (spin-polarised, light settings): from 11 s (4 atoms, 756 k-points) to 73 s (8 atoms, 432 k-points) on 4 vCPUs, summing to 7.6 min.", "r²SCAN single point, 5 runs (spin-polarised): from 9 s (8 atoms, 704 k-points) to 12 s (8 atoms, 420 k-points, light settings) on 16 vCPUs (AMD EPYC), summing to 53 s.", "r²SCAN single point with band energies (4 atoms, 3,630 k-points, bands at 570 k-points, spin-polarised): 19 s on 16 vCPUs (AMD EPYC).", "r²SCAN single point with density of states (4 atoms, 2,662 k-points, spin-polarised): 13 s on 16 vCPUs (AMD EPYC).", "r²SCAN+SOC single point with density of states (4 atoms, 2,662 k-points): 32 s on 16 vCPUs (AMD EPYC).", "Together these used 1.9 vCPU-hours."]}}